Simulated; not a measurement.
{"formula": "C5H8Cl3MnNO", "space_group": "P2_1/c", "property": "Bader charges", "method": {"name": "r²SCAN+rVV10, with Bader's analysis of the density", "program": "our DFT code", "known_error": "In our tests on over 100 crystals, our DFT code's and VASP's mean charges of an element differed by 0.01 e in the median, and by about 0.3 e at most, in perchlorates, where our DFT code's match a calculation with all the electrons."}, "notes": ["Sites are numbered by element in the order of the structure's list, and are given only where an element's atoms differ by 0.05 e or more.", "A Bader charge is not an oxidation state: in a salt it's usually smaller, and in an alloy it also counts how the atoms share the space.", "Our own script averages the atoms' charges, and gives any maximum of the density on a bond between two like atoms of a non-metal or metalloid to those atoms.", "The remaining notes are on the crystal's structure and ground state.", "Without a U, the gap in r²SCAN+rVV10 of a compound with moments on an open d shell can be several times too narrow.", "r²SCAN+rVV10 can choose the wrong magnetic order, or give one to a crystal that really has none."], "structure": {"cell": {"a": 11.283, "b": 7.145, "c": 14.076, "beta": 126.12}, "sites": [["N", "4e", 0.1485, 0.1325, 0.2549], ["H", "4e", -0.0012, 0.6314, 0.426], ["H", "4e", 0.0896, 0.1333, 0.4593], ["H", "4e", 0.1706, 0.636, 0.2222], ["H", "4e", 0.2165, 0.636, 0.4195], ["H", "4e", 0.233, 0.1303, 0.2464], ["H", "4e", 0.2934, 0.1311, 0.4366], ["H", "4e", 0.4244, 0.0001, 0.8702], ["H", "4e", 0.4835, 0.1955, 0.9306], ["Mn", "4e", 0.4998, 0.6609, 0.7602], ["C", "4e", 0.0113, 0.1325, 0.1553], ["C", "4e", 0.0641, 0.1338, 0.3723], ["C", "4e", 0.0795, 0.6342, 0.2288], ["C", "4e", 0.1064, 0.6338, 0.3389], ["C", "4e", 0.1787, 0.133, 0.3624], ["O", "4e", 0.4262, 0.1332, 0.8539], ["Cl", "4e", 0.3032, 0.0872, 0.1304], ["Cl", "4e", 0.3207, 0.5962, 0.1229], ["Cl", "4e", 0.4274, 0.6968, 0.8946]], "relaxed_in": "r²SCAN+rVV10", "starting_structure": "a measured one from the Crystallography Open Database"}, "values": {"mean_charges_e": {"N": -1.36, "H": 0.3, "Mn": 1.45, "C": 0.2, "O": -1.25, "Cl": -0.75}, "charges_of_unlike_sites_e": {"H1": 0.13, "H2": 0.11, "H3": 0.14, "H4": 0.13, "H5": 0.52, "H6": 0.18, "H7": 0.61, "H8": 0.61, "C1": 0.47, "C2": 0.02, "C3": -0.03, "C4": 0.03, "C5": 0.49}, "mean_basin_volumes_Å3": {"N": 13.5, "H": 4.6, "Mn": 10.9, "C": 11.0, "O": 17.6, "Cl": 30.5}}, "ground_state": {"method": "r²SCAN+rVV10", "program": "our DFT code", "energy_above_hull_meV_per_atom": 130, "magnetic_order": "antiferromagnetic"}, "run_times": {"this_property": ["Our DFT code, r²SCAN+rVV10 single point with Bader charges (76 atoms, 50 k-points, spin-polarised): 3.4 min on 16 vCPUs (AMD EPYC)."]}}